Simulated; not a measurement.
{"formula": "La2Ag2O2TeS", "space_group": "P4mm", "property": "electronic permittivity and Born charges", "method": {"name": "HSE06 perturbation theory, with the ions held, on the structure from r²SCAN", "program": "dft", "known_error": "In our tests of HSE06 on 19 crystals without moments, the electronic permittivity was typically 2% from the measured one, and at worst 35% too low."}, "notes": ["The indices and the reflectance, at normal incidence, hold well below the gap and above the vibrations, and the polarisability is by Clausius and Mossotti's relation. A single permittivity is a mean over directions, and the single index and the reflectance follow from the mean electronic permittivity. The principal indices are listed lowest first, and the birefringence is their spread.", "Tensors have x along a and y in the plane of a and b, and a Born tensor is that of the atom at its site's listed position, with a row for each direction of the field. An element's sites are numbered in the structure's order.", "The structure's stability wasn't tested in HSE06.", "The values leave out spin–orbit coupling.", "The remaining notes are on the crystal's structure and ground state.", "r²SCAN puts Cu's and Ag's filled d levels too high, so such a compound's gap is typically 0.6 to 1.1 eV too narrow, and can close.", "With spin–orbit coupling a gap in r²SCAN is usually too narrow, so it needn't be nearer the real one than the gap without."], "values": {"electronic_permittivity": 6.46, "refractive_index": 2.54, "principal_refractive_indices": [2.488, 2.568, 2.568], "birefringence": 0.081, "reflectance_below_the_gap": 0.189, "electronic_polarisability_Å3_per_formula_unit": 25.4, "electronic_permittivity_tensor": [[6.6, 0, 0], [0, 6.6, 0], [0, 0, 6.19]], "born_charges_e": [{"site": "Ag", "mean": 1.01, "tensor": [[0.99, 0, 0], [0, 1.2, 0], [0, 0, 0.84]]}, {"site": "La1", "mean": 4.73, "tensor": [[4.64, 0, 0], [0, 4.64, 0], [0, 0, 4.92]]}, {"site": "La2", "mean": 4.55, "tensor": [[4.53, 0, 0], [0, 4.53, 0], [0, 0, 4.59]]}, {"site": "O", "mean": -3.28, "tensor": [[-3.08, 0, 0], [0, -3.22, 0], [0, 0, -3.54]]}, {"site": "Te", "mean": -2.11, "tensor": [[-2.25, 0, 0], [0, -2.25, 0], [0, 0, -1.81]]}, {"site": "S", "mean": -2.63, "tensor": [[-2.8, 0, 0], [0, -2.8, 0], [0, 0, -2.29]]}]}, "structure": {"cell": {"a": 4.154, "c": 9.546}, "sites": [["Ag", "2c", 0.5, 0, 0], ["La", "1a", 0, 0, 0.3389], ["La", "1b", 0.5, 0.5, 0.589], ["O", "2c", 0.5, 0, 0.4658], ["Te", "1a", 0, 0, 0.7891], ["S", "1b", 0.5, 0.5, 0.1791]], "relaxed_in": "r²SCAN", "starting_structure": "a calculated one from the Open Quantum Materials Database"}, "ground_state": {"method": "r²SCAN", "program": "dft", "energy_above_hull_meV_per_atom": 39, "magnetic_order": "none"}, "run_times": {"this_property": ["HSE06 single point (8 atoms, 32 k-points): 13 s on 16 vCPUs (Intel Xeon).", "HSE06 DFPT permittivity and Born charges with their ground state (8 atoms, 32 k-points, 128-point k-mesh for the field's response in a reduced basis, 600-point k-mesh for the sum of the electric susceptibility, 18-point k-mesh for the exact exchange in that response): 4.5 min on 32 vCPUs (AMD EPYC).", "Together these used 2.4 vCPU-hours."]}}